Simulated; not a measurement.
{"formula": "Ta3Sn", "space_group": "Pm-3n", "property": "phonon-limited electrical resistivity", "method": {"name": "Harmonic phonons and their coupling to the electrons by linear response in r²SCAN, without spin–orbit coupling, and then the Boltzmann equation, whose result our own script scales to the converged plasma energy", "program": "dft", "known_error": "In our tests it gave 0.35 to 1.6 times the measured resistivities of 37 compounds, and typically 0.85 times."}, "notes": ["The mesh of phonons stands for a supercell 18 Å wide. The electrons' smearing of 0.4 eV, with which the phonons were calculated, can hide a weak charge-density wave. For the sums over the Fermi surface, the phonons and their coupling were interpolated onto a much denser mesh.", "In our tests on 20 superconductors, λ in r²SCAN was typically 1.5 times the value inferred from experiment."], "caution": "Some of these results are doubtful; see the notes after them.", "values": {"resistivity_300K_microohm_cm": 150, "resistivity_rise_300K_percent_per_K": 0.35, "resistivity_77K_microohm_cm": 31, "resistivity_of_8nm_wire_along_best_of_three_axes_300K_microohm_cm": 160, "current_weighted_mean_free_path_300K_nm": 0.85, "drude_lifetime_300K_fs": 2.1, "electronic_thermal_conductivity_by_wiedemann_franz_300K_W_per_m_K": 4.9, "plasma_energy_eV": 3.9, "root_mean_square_fermi_speed_1e6_m_per_s": 0.26, "states_of_both_spins_at_fermi_level_per_eV_per_atom": 1.66, "electron_phonon_coupling_lambda": 2.05, "transport_electron_phonon_coupling": 2.33, "phonon_energy_below_which_half_of_the_transport_coupling_lies_meV": 10, "phonon_energy_below_which_half_of_the_resistivity_at_77K_lies_meV": 9.2}, "structure": {"cell": {"a": 5.293}, "sites": [["Ta", "6c", 0.25, 0, 0.5], ["Sn", "2a", 0, 0, 0]], "relaxed_in": "r²SCAN", "starting_structure": "a measured one from the Crystallography Open Database"}, "ground_state": {"method": "r²SCAN", "program": "dft", "energy_above_hull_meV_per_atom": 0, "magnetic_order": "none"}, "notes_on_the_results": {"notes": ["The density of states is averaged over much less than 0.1 eV, and a mean over that range differs from it.", "In μΩ cm, the resistivity is 1207 times the transport coupling, λ_tr, over the square of the plasma energy in eV, times 0.98 for how fully 300 K excites the phonons, and times 0.83 for the rest: the current favours the states that scatter least, and the bands change within kT of the Fermi level. The rise with temperature and the value at 77 K are by Ziman's formula, which at 77 K lay 10 to 80% above the full Boltzmann equation in our tests.", "The mean free path is so short that a real crystal's resistivity would begin to saturate, below the value given. The wire is a square one along an edge of the cubic cell, whose walls scatter every electron diffusely. Wires in other directions may differ: in our two tests on cubic metals, they gave up to 7% more in NiAl, and about twice as much in ReO₃.", "The mean free path isn't scaled to the converged plasma energy, and its convergence with the mesh for the Fermi surface wasn't checked. With an eighth of the points on the mesh for the Fermi surface, the resistivity comes out within 1%, and the wire's differs by 1%. The density of states on the mesh for the Fermi surface is 5% above the converged one, so λ is probably about as much too high. The figure that is given for the states at the Fermi level is the converged one, and not the mesh's. There were 3 runs, in which the phonons' mesh, the k-points and the Fermi surface's mesh stood for supercells of the following widths. At 16, 32 and 85 Å, the softest phonons depended much on their interpolation, and λ was 2.07. At 18, 37 and 92 Å, the Fermi surface wasn't well resolved, and λ was 2.19. The run at 18, 37 and 128 Å gave this result.", "Its λ is over 1.3, and one so large is often overstated. In our test, three compounds with one got about two to four times the λ that measurements give. The resistivity rises with λ. The Fermi level lies on a narrow peak, where the density of states is 64% above its mean over about 0.2 eV either way. The smeared phonons don't feel that peak, and scattering would wash it out, so λ may be too high. Spin fluctuations are left out, and if they are strong here they would add to the resistivity. Spin–orbit coupling is left out, which may matter with Ta."]}, "run_times": {"this_property": ["r²SCAN single point, 2 runs (8 atoms): 3 s (54 k-points) and 16 s (686 k-points) on 4 vCPUs.", "r²SCAN relaxation (8 atoms, 256 k-points, 2 steps): 7 s on 4 vCPUs (Intel Xeon Platinum 8259CL).", "r²SCAN DFPT electron–phonon coupling with its ground state, Boltzmann resistivity and Eliashberg equations, 3 runs (8 atoms): from 17 min (6×6×6 k-mesh, 3×3×3 q-mesh, 16×16×16 fine k- and q-mesh) to 27 min (256 k-points, 32-point q-mesh, 4,000-point fine k- and q-mesh) on 60 vCPUs (AMD EPYC), summing to 67 min.", "Together these used 67 vCPU-hours."]}}